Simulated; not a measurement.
{"formula": "Cu2GeF6", "space_group": "P4_2/mnm", "property": "phonon spectrum", "method": {"name": "harmonic phonons by finite displacements in r²SCAN", "program": "Our DFT code for the forces and phonopy 4.13 for the interpolation, with our own scripts for the force constants and sums", "known_error": "In our tests of r²SCAN, 11 of 136 crystals with a measured structure had an imaginary mode, and in 7 crystals whose lowest mode was at 20i to 73i cm⁻¹, VASP's lay within 9 cm⁻¹ of it."}, "notes": ["The force constants are from frozen waves at 6 distinct wavevectors, on a superlattice that is at least 9 Å across. The softest waves were calculated again with more k-points.", "The electrons are smeared by 0.15 eV, which weakens any anomaly that comes from the Fermi surface.", "The zone's boundary is listed only where a wave doubles the cell.", "In a metal an imaginary mode can depend on the functional: in our test on a compound without moments, one of about 70i cm⁻¹ in r²SCAN was a real 75 in PBEsol.", "The k-points can move a metal's low modes far: in our tests a denser mesh raised one by half in one metal, and made a large imaginary one real in another.", "The dispersion's lines are in the reciprocal axes of the conventional cell, and run from Γ up to the wave that doubles the primitive cell. A point with * is interpolated, which is least sure for the lowest branches, and can make a real mode imaginary. On a superlattice under 10 Å across, a low mode with * can be off by half or more, as one was in our test of HfVGe. A mode with * that lies below the lowest calculated one may be the interpolation's own error.", "A negative frequency is an imaginary one.", "The remaining notes are on the crystal's structure and ground state.", "r²SCAN puts Cu's and Ag's filled d levels too high, so such a compound's gap is typically 1 to 2 eV too narrow, and can close."], "caution": "Some of these results are doubtful; see the notes after them.", "structure": {"cell": {"a": 4.971, "c": 9.049}, "sites": [["Cu", "4e", 0, 0, 0.3527], ["Ge", "2a", 0, 0, 0], ["F", "4f", 0.2567, 0.2567, 0], ["F", "8j", 0.3194, 0.3194, 0.3558]], "relaxed_in": "r²SCAN", "starting_structure": "a calculated one from the Alexandria database"}, "values": {"has_imaginary_modes": true, "most_imaginary_frequency_cm-1": -41, "most_imaginary_at": "X", "highest_frequency_cm-1": 585, "optical_frequencies_at_gamma_cm-1": [-36, 2, 17, 17, 35, 35, 61, 61, 73, 96, 96, 99, 99, 121, 121, 135, 135, 135, 146, 157, 157, 191, 199, 202, 202, 238, 266, 287, 290, 297, 297, 300, 300, 309, 316, 316, 317, 333, 338, 435, 437, 442, 442, 531, 534, 534, 538, 539, 559, 559, 567], "frequencies_at_zone_boundary_cm-1": {"X": [-41, -41, -34, -34, 36, 36, 40, 40, 75, 75, 76, 76, 90, 90, 97, 97, 113, 113, 122, 122, 145, 145, 161, 161, 183, 183, 193, 193, 247, 247, 282, 282, 302, 302, 302, 302, 323, 323, 330, 330, 335, 335, 435, 435, 446, 446, 526, 526, 534, 534, 553, 553, 583, 583], "R": [-36, -36, -12, -12, 35, 35, 37, 37, 69, 69, 76, 76, 81, 81, 113, 113, 117, 117, 122, 122, 140, 140, 159, 159, 182, 182, 193, 193, 247, 247, 282, 282, 302, 302, 303, 303, 324, 324, 327, 327, 336, 336, 436, 436, 446, 446, 526, 526, 532, 532, 551, 551, 585, 585], "Z": [-26, -26, 17, 17, 21, 21, 45, 45, 58, 58, 76, 76, 98, 98, 108, 108, 111, 111, 120, 120, 141, 141, 157, 157, 195, 195, 205, 205, 250, 250, 288, 288, 295, 295, 304, 304, 314, 314, 320, 320, 332, 332, 434, 434, 441, 441, 536, 536, 536, 536, 554, 554, 557, 557], "M": [7, 7, 30, 30, 45, 45, 54, 54, 55, 55, 60, 60, 102, 102, 119, 119, 131, 131, 136, 136, 138, 138, 146, 146, 185, 185, 190, 190, 218, 218, 273, 273, 311, 311, 317, 317, 318, 318, 331, 331, 337, 337, 445, 445, 480, 480, 532, 532, 538, 538, 543, 543, 563, 563], "A": [21, 21, 33, 33, 48, 48, 54, 54, 66, 66, 79, 79, 105, 105, 106, 106, 111, 111, 128, 128, 148, 148, 151, 151, 185, 185, 190, 190, 219, 219, 273, 273, 311, 311, 318, 318, 323, 323, 329, 329, 334, 334, 444, 444, 480, 480, 532, 532, 542, 542, 543, 543, 559, 559]}, "dispersion_cm-1": {"(ζ, 0, 0)": {"ζ = 0": [-36, 0, 0, 0, 2, 17, 17, 35, 35, 61, 61, 73, 96, 96, 99, 99, 121, 121, 135, 135, 135, 146, 157, 157, 191, 199, 202, 202, 238, 266, 287, 290, 297, 297, 300, 300, 309, 316, 316, 317, 333, 338, 435, 437, 442, 442, 531, 534, 534, 538, 539, 559, 559, 567], "ζ = 1/4*": [-25, -24, -15, 8, 15, 24, 26, 52, 60, 60, 70, 76, 87, 94, 96, 98, 115, 124, 125, 133, 146, 150, 151, 151, 191, 192, 193, 197, 239, 260, 282, 282, 299, 299, 302, 306, 316, 320, 323, 324, 331, 339, 437, 440, 440, 441, 527, 530, 535, 539, 541, 563, 569, 574], "ζ = 5/12*": [-42, -35, -33, -28, 32, 35, 36, 45, 73, 73, 77, 78, 84, 96, 97, 98, 106, 118, 121, 125, 145, 146, 159, 160, 183, 185, 192, 194, 244, 252, 281, 282, 300, 301, 303, 303, 321, 324, 329, 330, 330, 337, 435, 437, 444, 445, 526, 527, 534, 536, 548, 556, 581, 583], "ζ = 1/2": [-41, -41, -34, -34, 36, 36, 40, 40, 75, 75, 76, 76, 90, 90, 97, 97, 113, 113, 122, 122, 145, 145, 161, 161, 183, 183, 193, 193, 247, 247, 282, 282, 302, 302, 302, 302, 323, 323, 330, 330, 335, 335, 435, 435, 446, 446, 526, 526, 534, 534, 553, 553, 583, 583]}, "(ζ, ζ, 0)": {"ζ = 0": [-36, 0, 0, 0, 2, 17, 17, 35, 35, 61, 61, 73, 96, 96, 99, 99, 121, 121, 135, 135, 135, 146, 157, 157, 191, 199, 202, 202, 238, 266, 287, 290, 297, 297, 300, 300, 309, 316, 316, 317, 333, 338, 435, 437, 442, 442, 531, 534, 534, 538, 539, 559, 559, 567], "ζ = 1/4*": [-28, 14, 20, 29, 31, 40, 49, 51, 51, 60, 63, 74, 92, 98, 101, 104, 112, 114, 124, 138, 141, 146, 149, 160, 183, 192, 193, 195, 230, 250, 276, 278, 303, 305, 305, 314, 314, 320, 324, 334, 334, 336, 436, 442, 442, 459, 523, 531, 536, 540, 551, 558, 561, 576], "ζ = 1/2": [7, 7, 30, 30, 45, 45, 54, 54, 55, 55, 60, 60, 102, 102, 119, 119, 131, 131, 136, 136, 138, 138, 146, 146, 185, 185, 190, 190, 218, 218, 273, 273, 311, 311, 317, 317, 318, 318, 331, 331, 337, 337, 445, 445, 480, 480, 532, 532, 538, 538, 543, 543, 563, 563]}, "(0, 0, ζ)": {"ζ = 0": [-36, 0, 0, 0, 2, 17, 17, 35, 35, 61, 61, 73, 96, 96, 99, 99, 121, 121, 135, 135, 135, 146, 157, 157, 191, 199, 202, 202, 238, 266, 287, 290, 297, 297, 300, 300, 309, 316, 316, 317, 333, 338, 435, 437, 442, 442, 531, 534, 534, 538, 539, 559, 559, 567], "ζ = 1/4*": [-34, -14, 9, 9, 24, 24, 38, 38, 41, 60, 60, 81, 97, 97, 103, 103, 117, 121, 121, 123, 147, 150, 150, 156, 192, 198, 204, 204, 241, 261, 287, 289, 296, 296, 303, 303, 313, 315, 315, 322, 328, 337, 434, 436, 441, 441, 533, 535, 535, 538, 543, 558, 558, 564], "ζ = 1/2": [-26, -26, 17, 17, 21, 21, 45, 45, 58, 58, 76, 76, 98, 98, 108, 108, 111, 111, 120, 120, 141, 141, 157, 157, 195, 195, 205, 205, 250, 250, 288, 288, 295, 295, 304, 304, 314, 314, 320, 320, 332, 332, 434, 434, 441, 441, 536, 536, 536, 536, 554, 554, 557, 557]}}, "density_of_states": {"bin_width_cm-1": 40, "percent_of_modes": [8, 10, 12, 10, 8, 2, 4, 11, 10, 0, 3, 4, 0, 11, 4], "percent_imaginary": 3.1}, "mean_frequency_cm-1": null, "zero_point_energy_meV_per_atom": null, "vibrational_entropy_J_per_K_mol_atoms": null, "isochoric_heat_capacity_J_per_K_mol_atoms": null}, "ground_state": {"method": "r²SCAN", "program": "our DFT code", "energy_above_hull_meV_per_atom": 151, "magnetic_order": "none"}, "notes_on_the_results": {"notes": ["There are imaginary modes at 4 of the 6 wavevectors that were calculated. The lowest calculated mode is 41i cm⁻¹ at X. It has 70% of its kinetic energy on F and 30% on Cu. F moves furthest. So the crystal, as calculated, would distort at 0 K, unless zero-point motion prevents it. Heat can make such a structure stable, which harmonic phonons can't show.", "The sums over the modes don't count as values, since they need every mode to be real. With every imaginary mode, which is 3.1% of all, taken as a real one of the same size, the sums over the zone give a mean frequency of 243 cm⁻¹, a zero-point energy of 45.2 meV per atom, and at 298 K an entropy of 32.2 and a heat capacity of 21.5 J/(K·mol of atoms). The lowest gap in the spectrum runs from 164 to 178 cm⁻¹.", "It's calculated as a metal, without LO–TO splitting, so if the real crystal has a gap, the top of each band of modes may be too low."]}, "run_times": {"this_property": ["Our DFT code, r²SCAN single point (18 atoms, 256 k-points): 20 s on 4 vCPUs (AMD EPYC).", "Our DFT code, r²SCAN single point, 83 runs: from 15 s (18 atoms, 256 k-points) to 2.1 min (36 atoms, 256 k-points) on 16 vCPUs, summing to 88 min.", "phonopy, phonon spectrum and thermal properties from given force constants (18 atoms): 2 s on 4 vCPUs (AMD EPYC).", "phonopy, phonon density of states from given force constants (18 atoms): 2 s on 4 vCPUs (AMD EPYC).", "phonopy, phonon dispersion from given force constants (18 atoms): 2 s on 4 vCPUs (AMD EPYC).", "Together these used 23 vCPU-hours."]}}